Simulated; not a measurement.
{"formula": "AgInS2", "space_group": "I-42d", "property": "refractive index and optical absorption", "method": {"name": "r²SCAN by independent particles, moved to HSE06's gap, without excitons, local fields, phonons or spin–orbit coupling", "program": "dft", "known_error": "In our tests on 54 crystals with direct gaps over 1.2 eV, it missed the refractive index measured below the gap by 3% on average, while Abbe numbers were about a quarter too high, and absorption near the edge was often only half the measured."}, "notes": ["The onsets share the error of HSE06's gap. In our tests on 80 compounds of Cu or Ag, HSE06 missed the measured gap by 0.35 eV on average, and was usually too narrow.", "The remaining notes are on the crystal's structure and ground state.", "r²SCAN puts Cu's and Ag's filled d levels too high, so such a compound's gap is typically 0.6 to 1.1 eV too narrow, and can close."], "values": {"refractive_index_at_long_wavelengths": 2.47, "electronic_permittivity": 6.1, "refractive_index_at_589_nm": 2.66, "refractive_index_at_589_nm_by_polarisation": {"across c": 2.71, "along c": 2.58}, "birefringence_at_long_wavelengths": 0.025, "birefringence_at_589_nm": 0.124, "abbe_number": null, "onset_of_direct_absorption_at_1_per_μm_eV": 1.58, "onset_above_band_gap_eV": 0.11, "onset_of_direct_absorption_at_10_per_μm_eV": 2.84, "direct_absorption_at_589_nm_per_μm": 5.8, "efficiency_of_an_ideal_solar_cell_0.5_μm_thick_by_direct_absorption_percent": 29.0}, "measured": ["Measured: refractive index 2.5 (chalcopyrite)."], "structure": {"cell": {"a": 5.898, "c": 11.327}, "sites": [["Ag", "4a", 0, 0, 0], ["In", "4b", 0, 0, 0.5], ["S", "8d", 0.2619, 0.25, 0.125]], "relaxed_in": "r²SCAN", "starting_structure": "a measured one from the Crystallography Open Database"}, "ground_state": {"method": "r²SCAN", "program": "dft", "energy_above_hull_meV_per_atom": 0, "magnetic_order": "none"}, "notes_on_the_results": {"notes": ["Every transition is moved up by 0.65 eV, which makes the least direct gap 1.47 eV, as in HSE06. That is also its band gap.", "The transition across r²SCAN's least direct gap, at Γ, is allowed: its Kane energy 2|p|²/m is 1.7 eV, as a mean over polarisations (0.00 across c and 5.2 along c).", "Some polarisation reaches 1 per μm at 1.48 eV, and at 1.67 eV all of them do, a spread of 0.18 eV. By axis, it is first reached at 1.67 eV across c and 1.48 eV along c.", "Up to 8 eV, the mean ε₂, smoothed, has peaks of 4.0 at 3.6 eV, 4.1 at 4.2 eV, 6.7 at 6.4 eV and 8.7 at 7.2 eV.", "Light of 589 nm lies above the direct gap, so the index there is the real part of a complex one, which we haven't tested and which can change fast with the wavelength. The mean index doesn't rise from 656 nm to 486, where it is 2.70 and 2.65, so it has no Abbe number.", "Sunlight (AM1.5G) offers 30.1 mA/cm² above the band gap of 1.47 eV, of which a film 500 nm thick on a mirror, with no reflection at its front, absorbs 27.0. With only the radiative loss of a perfect absorber with that gap, a film's efficiency would be 29.0%."]}, "run_times": {"this_property": ["HSE06 single point (8 atoms, 75 k-points): 20 s on 16 vCPUs (AMD EPYC).", "r²SCAN single point with independent-particle optics, 2 runs (8 atoms, 200 k-points): 11 s (1 k-point for the optics, 13 empty bands) and 3.6 min (37 empty bands) on 4 vCPUs (AMD EPYC).", "Together these used 21 vCPU-minutes."]}}